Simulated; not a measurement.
{"formula": "RbLiSb2Cl8", "space_group": "P-1", "property": "Bader charges", "method": {"name": "r²SCAN+rVV10, with Bader's analysis of the density", "program": "our DFT code", "known_error": "In our tests on over 100 crystals, our DFT code's and VASP's mean charges of an element differed by 0.01 e in the median, and by about 0.3 e at most, in perchlorates, where our DFT code's match a calculation with all the electrons."}, "notes": ["Sites are numbered by element in the order of the structure's list, and are given only where an element's atoms differ by 0.05 e or more.", "A Bader charge is not an oxidation state: in a salt it's usually smaller, and in an alloy it also counts how the atoms share the space.", "Our own script averages the atoms' charges, and gives any maximum of the density on a bond between two like atoms of a non-metal or metalloid to those atoms.", "The values leave out spin–orbit coupling.", "The remaining notes are on the crystal's structure and ground state.", "The gap of a halide in r²SCAN+rVV10 is typically 25 to 35% too narrow, by our tests."], "caution": "The crystal's structure or ground state is in some doubt; see the notes after the results.", "structure": {"cell": {"a": 6.006, "b": 6.353, "c": 9.18, "alpha": 95.51, "beta": 92.72, "gamma": 85.45}, "sites": [["Rb", "1a", 0, 0, 0], ["Li", "1b", 0, 0, 0.5], ["Sb", "2i", 0.4929, 0.5071, 0.7298], ["Cl", "2i", 0.2152, 0.8436, 0.6971], ["Cl", "2i", 0.2769, 0.8491, 0.2848], ["Cl", "2i", 0.2661, 0.3497, 0.5304], ["Cl", "2i", 0.2481, 0.4148, 0.914]], "relaxed_in": "r²SCAN+rVV10", "starting_structure": "a calculated one from the Alexandria database"}, "values": {"mean_charges_e": {"Rb": 0.88, "Li": 0.92, "Sb": 1.69, "Cl": -0.65}, "charges_of_unlike_sites_e": {"Cl1": -0.72, "Cl2": -0.68, "Cl3": -0.58, "Cl4": -0.61}, "mean_basin_volumes_Å3": {"Rb": 27.8, "Li": 4.0, "Sb": 22.9, "Cl": 32.4}}, "ground_state": {"method": "r²SCAN+rVV10", "program": "our DFT code", "energy_above_hull_meV_per_atom": 69, "magnetic_order": "none"}, "notes_on_the_results": {"notes": ["The basins leave out 3% of the cell, where the density is under 0.001 electrons per bohr³.", "The remaining notes are on the crystal's structure and ground state.", "The crystal's relaxation moved far from the starting structure."]}, "run_times": {"this_property": ["Our DFT code, r²SCAN+rVV10 single point with Bader charges (12 atoms, 108 k-points): 12 s on 16 vCPUs (Intel Xeon)."]}}